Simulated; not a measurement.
{"formula": "Pb2O3", "space_group": "R-3c", "property": "refractive index and optical absorption", "method": {"name": "r²SCAN by independent particles, moved to HSE06's gap, without excitons, local fields, phonons or spin–orbit coupling", "program": "dft", "known_error": "In our tests on 54 crystals with direct gaps over 1.2 eV, it missed the refractive index measured below the gap by 3% on average, while Abbe numbers were about a quarter too high, and absorption near the edge was often only half the measured."}, "notes": ["If p, d or f levels of Pb form a band edge, spin–orbit coupling mixes them, which can brighten a weak or forbidden transition, though not one that parity forbids, and can shrink the spread between polarisations.", "The onsets share the error of HSE06's gap. In our tests on 150 semiconductors to which it gave 1 to 4 eV, HSE06 missed the measured gap by 0.3 eV on average, and was up to about 1 eV too narrow in ionic ones.", "Coordinates of k are in the reciprocal axes of the conventional cell."], "caution": "The crystal's structure or ground state is in some doubt; see the notes after the results.", "structure": {"cell": {"a": 6.012, "c": 14.412}, "sites": [["Pb", "6a", 0, 0, 0.25], ["Pb", "6b", 0, 0, 0], ["O", "18e", 0.4133, 0, 0.25]], "relaxed_in": "r²SCAN", "starting_structure": "a calculated one from the Open Quantum Materials Database"}, "values": {"refractive_index_at_long_wavelengths": 2.63, "electronic_permittivity": 6.92, "refractive_index_at_589_nm": 3.56, "refractive_index_at_589_nm_by_polarisation": {"across c": 3.82, "along c": 3.01}, "birefringence_at_long_wavelengths": 0.154, "birefringence_at_589_nm": 0.812, "abbe_number": null, "onset_of_direct_absorption_at_1_per_μm_eV": 1.97, "onset_above_band_gap_eV": 0.64, "onset_of_direct_absorption_at_10_per_μm_eV": 2.07, "direct_absorption_at_589_nm_per_μm": 14, "efficiency_of_an_ideal_solar_cell_0.5_μm_thick_by_direct_absorption_percent": 14.1}, "ground_state": {"method": "r²SCAN", "program": "dft", "energy_above_hull_meV_per_atom": 77, "magnetic_order": "none"}, "notes_on_the_results": {"notes": ["Every transition is moved up by 0.60 eV, which makes the least direct gap 1.96 eV, as in HSE06. The band gap in HSE06 is 1.33 eV, and without phonons nothing is absorbed between the two.", "The transition across r²SCAN's least direct gap, at a point near k = (0.16, 0.1, 0), is weak: its Kane energy 2|p|²/m is 0.04 eV, as a mean over polarisations (0.06 across c and 0.00 along c). No transition at that point up to 3.0 eV higher has a mean Kane energy of 1 eV.", "Some polarisation reaches 1 per μm at 1.96 eV, and at 2.09 eV all of them do, a spread of 0.12 eV. By axis, it is first reached at 1.96 eV across c and 2.09 eV along c.", "Up to 9 eV, the mean ε₂, smoothed by 0.1 eV, has peaks of 5.5 at 2.2 eV, 6.6 at 4.8 eV and 10 at 6.7 eV.", "Light of 589 nm lies above the direct gap, so the index there is the real part of a complex one, which we haven't tested and which can change fast with the wavelength. The mean index doesn't rise from 656 nm to 486, where it is 3.12 and 2.54, so it has no Abbe number.", "Sunlight (AM1.5G) offers 35.3 mA/cm² above the band gap of 1.33 eV, of which a film 500 nm thick on a mirror, with no reflection at its front, absorbs 15.2 by direct transitions. With only the radiative loss of a perfect absorber with that gap, a film's efficiency would be 14.1%. With so indirect a gap a real film also absorbs with a phonon's help, as silicon does, and could be far more efficient.", "The remaining notes are on the crystal's structure and ground state.", "Another structure of this formula, one from the Materials Project in space group P2_1/c, lies 69 meV per atom below the crystal.", "At its size, the gap in r²SCAN is typically 20 to 40% too narrow, by our tests, and can be under half the real one."]}, "run_times": {"this_property": ["HSE06 single point with band energies (10 atoms, 98 k-points, bands at 5 k-points): 18 s on 16 vCPUs (AMD EPYC).", "r²SCAN single point with independent-particle optics (10 atoms, 6×6×6 k-mesh, 78 bands, k·p interpolation between the k-points): 38 s on 4 vCPUs (Intel Xeon).", "r²SCAN single point with independent-particle optics (10 atoms, 6×6×6 k-mesh, 1 k-point for the optics, 14 empty bands): 14 s on 4 vCPUs (Intel Xeon).", "Together these used 8.3 vCPU-minutes."]}}